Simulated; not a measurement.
{"material": "β-Al₁.₂₅In₀.₅Ga₀.₂₅O₃/β-Al₁.₂₅Ga₀.₇₅O₃ on β-Al₀.₂₅Ga₁.₇₅O₃(001)", "family": "junctions of β-Ga₂O₃'s alloys", "design": {"substrate": "beta-Al0.25Ga1.75O3", "face": "001", "first": "beta-Al1.25In0.5Ga0.25O3", "second": "beta-Al1.25Ga0.75O3"}, "junction": "β-Al₁.₂₅In₀.₅Ga₀.₂₅O₃/β-Al₁.₂₅Ga₀.₇₅O₃ on β-Al₀.₂₅Ga₁.₇₅O₃(001)", "structure": "β-gallia", "substrate": "β-Al₀.₂₅Ga₁.₇₅O₃", "face": "(001)", "method": {"program": "dft", "version": "0.2.0 for most permittivities and relaxations of superlattices", "settings": "PAW at 520 eV. Each layer is relaxed in r²SCAN as a strained bulk crystal. Its band edges are those of a dielectric-dependent hybrid, which is PBE0 with its share of exact exchange set once to the inverse of the layer's electronic permittivity in r²SCAN. r²SCAN adds the shifts from a finer k-mesh and from spin–orbit coupling. The potentials at the atoms of an r²SCAN superlattice line up the two layers, whose middles are held while the interfaces relax, and the barriers are the mean of its two interfaces'."}, "check_against_measurements": {"summary": "The barrier for electrons was compared with 10 measured junctions of β-(Al,Ga)₂O₃ on β-Ga₂O₃ (Bhuiyan et al., 2020, 2021 and 2023; Wakabayashi et al., 2018), each a valence offset from photoemission plus measured gaps, with up to 52% Al, which was rounded to eighths. Its mean error was 0.07 eV in a value and 0.12 eV in a change between two junctions, but nine of the ten come from one laboratory and are uncertain by 0.15 to 0.2 eV, and four are on (100), which isn't offered here since its calculated value depends by up to 0.2 eV on where the alloy's cell is cut. The barrier for holes, on which the type of alignment rests, failed its check, and the face's effect, alloys with In or more Al, other substrates and the gaps are unchecked.", "properties": {"barrier for electrons": {"bar": "met", "least_change_taken_as_resolved": "0.2 eV"}}, "failed": {"barrier for holes": "an error in a change of 0.133 eV, against a bar of 0.06 and 0.125 for predicting no change"}}, "warnings": "An alloy is one small ordered cell, the interfaces are undoped, and the atoms don't vibrate. Whether a layer could be grown, or would relax its strain, separate or take another structure, is untested.", "definitions": "The barrier for electrons is the second layer's conduction edge less the first's, and that for holes is the first's valence edge less the second's. Of the four methods, the last is the result, and the only one that the check against measurements speaks of. The substrate only sets the lattice in the plane. Strain is positive under tension, against a lattice that in an alloy is interpolated linearly between calculated ones.", "barriers_from_the_first_layer_into_the_second_eV": {"r²SCAN": {"electrons": 0.567, "holes": 0.103}, "HSE06": {"electrons": 0.605, "holes": 0.124}, "dielectric-dependent hybrid": {"electrons": 0.643, "holes": 0.164}, "that hybrid with spin–orbit coupling": {"electrons": 0.643, "holes": 0.163}}, "calculated_alignment": "straddling (type I)", "layers": [{"material": "β-Al₁.₂₅In₀.₅Ga₀.₂₅O₃", "is_an_ordered_model_of_an_alloy": true, "strains_along_the_cell_vectors_in_the_plane_percent": [-1.14, -0.95], "principal_strains_in_the_plane_percent": [-1.14, -0.95], "strain_along_the_growth_percent": 1.22, "mean_bonds_A": {"In–O": 2.131, "Al–O": 1.964, "Al–O in tetrahedra": 1.778, "Ga–O in tetrahedra": 1.82}, "electronic_permittivity_r2scan": 3.32, "share_of_exact_exchange": 0.301, "orbitals_of_the_edges_r2scan": {"valence": {"O 2s": 0.005, "O 2p": 0.97, "Al 3p": 0.018}, "conduction": {"O 2s": 0.273, "O 2p": 0.118, "In 5s": 0.273, "In 5p": 0.022, "Al 3s": 0.167, "Al 3p": 0.009, "Ga 4s": 0.138}}, "gap_eV": {"r²SCAN": 3.295, "HSE06": 4.358, "dielectric-dependent hybrid": 5.599, "that hybrid with spin–orbit coupling": 5.601}, "structure_before_relaxing_A": {"symbols": ["O", "O", "O", "O", "O", "O", "O", "O", "O", "O", "O", "O", "In", "Al", "In", "Al", "Al", "Al", "Al", "Ga"], "cell": [[12.198, 0.0, 0.0], [0.0, 3.023, 0.0], [-1.310783, 0.0, 5.683507]], "positions": [[1.868484, 0.0, 0.625186], [7.967484, 1.5115, 0.625186], [5.713337, 0.0, 1.460661], [11.812337, 1.5115, 1.460661], [9.514934, 0.0, 2.483692], [3.415934, 1.5115, 2.483692], [1.372283, 0.0, 3.199814], [7.471283, 1.5115, 3.199814], [5.17388, 0.0, 4.222845], [-0.92512, 1.5115, 4.222845], [9.018733, 0.0, 5.058321], [2.919733, 1.5115, 5.058321], [7.639094, 0.0, 1.784621], [1.540094, 1.5115, 1.784621], [3.248123, 0.0, 3.898885], [9.347123, 1.5115, 3.898885], [10.83147, 0.0, 1.165119], [4.73247, 1.5115, 1.165119], [0.055748, 0.0, 4.518388], [6.154748, 1.5115, 4.518388]]}, "structure_after_relaxing_A": {"symbols": ["O", "O", "O", "O", "O", "O", "O", "O", "O", "O", "O", "O", "In", "Al", "In", "Al", "Al", "Al", "Al", "Ga"], "cell": [[12.198, 0.0, 0.0], [0.0, 3.023, 0.0], [-1.258554, 0.0, 5.716815]], "positions": [[1.676718, -0.0, 0.554334], [8.118768, 1.5115, 0.590465], [5.538029, -0.0, 1.427972], [11.772995, 1.5115, 1.428705], [9.743107, 0.0, 2.605493], [3.278909, 1.5115, 2.256817], [1.200038, -0.0, 3.111523], [7.693735, 1.5115, 3.438594], [5.331983, 0.0, 4.231071], [-0.824488, 1.5115, 4.282409], [9.269343, 0.0, 5.153418], [2.881458, 1.5115, 5.192693], [7.658507, -0.0, 1.921067], [1.398187, 1.5115, 1.681268], [3.235764, 0.0, 3.818696], [9.557508, 1.5115, 4.01821], [10.888746, 0.0, 1.192024], [4.643815, 1.5115, 1.127357], [0.045734, -0.0, 4.520563], [6.285599, 1.5115, 4.615477]]}}, {"material": "β-Al₁.₂₅Ga₀.₇₅O₃", "is_an_ordered_model_of_an_alloy": true, "strains_along_the_cell_vectors_in_the_plane_percent": [1.86, 2.2], "principal_strains_in_the_plane_percent": [1.86, 2.2], "strain_along_the_growth_percent": -1.1, "mean_bonds_A": {"Al–O": 1.952, "Al–O in tetrahedra": 1.796, "Ga–O in tetrahedra": 1.849}, "electronic_permittivity_r2scan": 3.27, "share_of_exact_exchange": 0.306, "orbitals_of_the_edges_r2scan": {"valence": {"O 2p": 0.98, "Al 3p": 0.006, "Ga 4p": 0.007}, "conduction": {"O 2s": 0.305, "O 2p": 0.062, "Al 3s": 0.247, "Ga 4s": 0.377}}, "gap_eV": {"r²SCAN": 3.965, "HSE06": 5.086, "dielectric-dependent hybrid": 6.406, "that hybrid with spin–orbit coupling": 6.407}, "structure_before_relaxing_A": {"symbols": ["O", "O", "O", "O", "O", "O", "O", "O", "O", "O", "O", "O", "Al", "Al", "Al", "Al", "Al", "Ga", "Ga", "Ga"], "cell": [[12.198, 0.0, 0.0], [0.0, 3.023, 0.0], [-1.356136, 0.0, 5.455792]], "positions": [[1.863495, 0.0, 0.600137], [7.962495, 1.5115, 0.600137], [5.701681, 0.0, 1.402139], [11.800681, 1.5115, 1.402139], [9.495115, 0.0, 2.384181], [3.396115, 1.5115, 2.384181], [1.34675, 0.0, 3.071611], [7.44575, 1.5115, 3.071611], [5.140183, 0.0, 4.053654], [-0.958817, 1.5115, 4.053654], [8.978369, 0.0, 4.855655], [2.879369, 1.5115, 4.855655], [7.624853, 0.0, 1.713119], [1.525853, 1.5115, 1.713119], [3.217011, 0.0, 3.742673], [9.316011, 1.5115, 3.742673], [10.822172, 0.0, 1.118437], [4.723172, 1.5115, 1.118437], [0.019692, 0.0, 4.337355], [6.118692, 1.5115, 4.337355]]}, "structure_after_relaxing_A": {"symbols": ["O", "O", "O", "O", "O", "O", "O", "O", "O", "O", "O", "O", "Al", "Al", "Al", "Al", "Al", "Ga", "Ga", "Ga"], "cell": [[12.198, 0.0, 0.0], [0.0, 3.023, 0.0], [-1.424619, 0.0, 5.461456]], "positions": [[1.760746, 0.0, 0.641743], [7.90791, 1.5115, 0.625101], [5.767199, 0.0, 1.435273], [11.769643, 1.5115, 1.413314], [9.472149, 0.0, 2.343993], [3.313379, 1.5115, 2.370609], [1.329025, 0.0, 3.079949], [7.474878, 1.5115, 3.093376], [5.020346, 0.0, 4.022249], [-1.068435, 1.5115, 4.027453], [9.02043, 0.0, 4.876323], [2.867001, 1.5115, 4.829412], [7.634719, 0.0, 1.724742], [1.457033, 1.5115, 1.728372], [3.165473, 0.0, 3.724419], [9.287171, 1.5115, 3.753422], [10.83909, 0.0, 1.141029], [4.740585, 1.5115, 1.143721], [-0.067182, 0.0, 4.326753], [6.042652, 1.5115, 4.313305]]}}], "superlattice": {"thicknesses_A": {"β-Al₁.₂₅Ga₀.₇₅O₃": 13.7, "β-Al₁.₂₅In₀.₅Ga₀.₂₅O₃": 14.3}, "atoms_held": [1, 4, 7, 10, 13, 16, 19, 21, 23, 25, 26, 28, 31, 34, 37, 39, 41, 44, 46, 48, 51, 53, 54, 56, 58, 60, 63, 66, 69, 72, 75, 78, 80, 82, 85, 88, 91, 93, 95, 98], "structure_before_relaxing_A": {"symbols": ["O", "O", "O", "O", "O", "O", "O", "O", "O", "O", "O", "O", "O", "O", "O", "O", "O", "O", "O", "O", "O", "O", "O", "O", "O", "O", "O", "O", "O", "O", "Al", "Al", "Al", "Al", "Al", "Al", "Al", "Al", "Al", "Al", "Al", "Al", "Al", "Ga", "Ga", "Ga", "Ga", "Ga", "Ga", "Ga", "O", "O", "O", "O", "O", "O", "O", "O", "O", "O", "O", "O", "O", "O", "O", "O", "O", "O", "O", "O", "O", "O", "O", "O", "O", "O", "O", "O", "O", "O", "In", "In", "Al", "Al", "In", "In", "In", "Al", "Al", "Al", "Al", "Al", "Al", "Al", "Al", "Al", "Al", "Ga", "Ga", "Ga"], "cell": [[12.198, 0.0, 0.0], [0.0, 3.023, 0.0], [5.490068, 0.0, 27.945678]], "positions": [[1.760746, 0.0, 0.641743], [12.534127, 0.0, 6.103199], [11.109508, 0.0, 11.564655], [7.90791, 1.5115, 0.625101], [6.483291, 1.5115, 6.086557], [5.058672, 1.5115, 11.548013], [5.767199, 0.0, 1.435273], [4.34258, 0.0, 6.896729], [2.917961, 0.0, 12.358185], [11.769643, 1.5115, 1.413314], [10.345024, 1.5115, 6.87477], [8.920405, 1.5115, 12.336226], [9.472149, 0.0, 2.343993], [8.04753, 0.0, 7.805449], [6.622911, 0.0, 13.266905], [3.313379, 1.5115, 2.370609], [1.88876, 1.5115, 7.832065], [12.662141, 1.5115, 13.293521], [1.329025, 0.0, 3.079949], [12.102406, 0.0, 8.541405], [7.474878, 1.5115, 3.093376], [6.050259, 1.5115, 8.554832], [5.020346, 0.0, 4.022249], [3.595727, 0.0, 9.483705], [11.129565, 1.5115, 4.027453], [9.704946, 1.5115, 9.488909], [9.02043, 0.0, 4.876323], [7.595811, 0.0, 10.337779], [2.867001, 1.5115, 4.829412], [13.640382, 1.5115, 10.290868], [7.634719, 0.0, 1.724742], [6.2101, 0.0, 7.186198], [4.785481, 0.0, 12.647654], [1.457033, 1.5115, 1.728372], [12.230414, 1.5115, 7.189828], [10.805795, 1.5115, 12.651284], [3.165473, 0.0, 3.724419], [13.938854, 0.0, 9.185875], [9.287171, 1.5115, 3.753422], [7.862552, 1.5115, 9.214878], [10.83909, 0.0, 1.141029], [9.414471, 0.0, 6.602485], [7.989852, 0.0, 12.063941], [4.740585, 1.5115, 1.143721], [3.315966, 1.5115, 6.605177], [14.089347, 1.5115, 12.066633], [12.130818, 0.0, 4.326753], [10.706199, 0.0, 9.788209], [6.042652, 1.5115, 4.313305], [4.618033, 1.5115, 9.774761], [9.683894, 0.0, 17.066381], [8.42534, 0.0, 22.783196], [3.927944, 1.5115, 17.102512], [14.86739, 1.5115, 22.819327], [13.545205, 0.0, 17.940019], [12.286651, 0.0, 23.656834], [7.582171, 1.5115, 17.940752], [6.323617, 1.5115, 23.657567], [5.552283, 0.0, 19.11754], [16.491729, 0.0, 24.834355], [11.286085, 1.5115, 18.768864], [10.027531, 1.5115, 24.485679], [10.465768, 0.0, 13.906755], [9.207214, 0.0, 19.62357], [7.94866, 0.0, 25.340385], [4.761465, 1.5115, 14.233826], [15.700911, 1.5115, 19.950641], [14.442357, 1.5115, 25.667456], [14.597713, 0.0, 15.026303], [13.339159, 0.0, 20.743118], [12.080605, 0.0, 26.459933], [8.441242, 1.5115, 15.077641], [7.182688, 1.5115, 20.794456], [5.924134, 1.5115, 26.511271], [6.337073, 0.0, 15.94865], [5.078519, 0.0, 21.665465], [16.017965, 0.0, 27.38228], [12.147188, 1.5115, 15.987925], [10.888634, 1.5115, 21.70474], [9.63008, 1.5115, 27.421555], [15.665683, 0.0, 18.433114], [14.407129, 0.0, 24.149929], [9.405363, 1.5115, 18.193315], [8.146809, 1.5115, 23.91013], [12.501494, 0.0, 14.613928], [11.24294, 0.0, 20.330743], [9.984386, 0.0, 26.047558], [6.625238, 1.5115, 14.813442], [5.366684, 1.5115, 20.530257], [16.30613, 1.5115, 26.247072], [6.697922, 0.0, 17.704071], [5.439368, 0.0, 23.420886], [12.650991, 1.5115, 17.639404], [11.392437, 1.5115, 23.356219], [9.311464, 0.0, 15.315795], [8.05291, 0.0, 21.03261], [6.794356, 0.0, 26.749425], [3.353329, 1.5115, 15.410709], [14.292775, 1.5115, 21.127524], [13.034221, 1.5115, 26.844339]]}, "structure_after_relaxing_A": {"symbols": ["O", "O", "O", "O", "O", "O", "O", "O", "O", "O", "O", "O", "O", "O", "O", "O", "O", "O", "O", "O", "O", "O", "O", "O", "O", "O", "O", "O", "O", "O", "Al", "Al", "Al", "Al", "Al", "Al", "Al", "Al", "Al", "Al", "Al", "Al", "Al", "Ga", "Ga", "Ga", "Ga", "Ga", "Ga", "Ga", "O", "O", "O", "O", "O", "O", "O", "O", "O", "O", "O", "O", "O", "O", "O", "O", "O", "O", "O", "O", "O", "O", "O", "O", "O", "O", "O", "O", "O", "O", "In", "In", "Al", "Al", "In", "In", "In", "Al", "Al", "Al", "Al", "Al", "Al", "Al", "Al", "Al", "Al", "Ga", "Ga", "Ga"], "cell": [[12.198, 0.0, 0.0], [0.0, 3.023, 0.0], [5.490068, 0.0, 27.945678]], "positions": [[1.696911, -0.0, 0.525086], [12.534127, 0.0, 6.103199], [11.054799, 0.0, 11.572935], [7.956515, 1.5115, 0.697259], [6.483291, 1.5115, 6.086557], [5.096027, 1.5115, 11.57122], [5.804462, -0.0, 1.420343], [4.34258, 0.0, 6.896729], [2.973445, 0.0, 12.426329], [11.759136, 1.5115, 1.419906], [10.345024, 1.5115, 6.87477], [8.886138, 1.5115, 12.310523], [9.490073, 0.0, 2.364585], [8.04753, 0.0, 7.805449], [6.703813, 0.0, 13.327282], [3.294706, 1.5115, 2.359917], [1.88876, 1.5115, 7.832065], [12.66775, 1.5115, 13.166988], [1.319651, -0.0, 3.048621], [12.102406, 0.0, 8.541405], [7.4841, 1.5115, 3.11697], [6.050259, 1.5115, 8.554832], [5.016908, -0.0, 3.997901], [3.595727, 0.0, 9.483705], [11.132858, 1.5115, 4.043641], [9.704946, 1.5115, 9.488909], [9.02043, 0.0, 4.876323], [7.582952, -0.0, 10.331291], [2.867001, 1.5115, 4.829412], [13.667214, 1.5115, 10.292156], [7.661031, 0.0, 1.783051], [6.2101, 0.0, 7.186198], [4.87474, 0.0, 12.702252], [1.446843, 1.5115, 1.64244], [12.230414, 1.5115, 7.189828], [10.726507, 1.5115, 12.652458], [3.13423, -0.0, 3.714172], [13.938854, 0.0, 9.185875], [9.307135, 1.5115, 3.766383], [7.862552, 1.5115, 9.214878], [10.848921, -0.0, 1.134679], [9.414471, 0.0, 6.602485], [7.989657, -0.0, 12.056959], [4.754985, 1.5115, 1.198499], [3.315966, 1.5115, 6.605177], [14.169586, 1.5115, 12.046125], [12.130818, 0.0, 4.326753], [10.701245, 0.0, 9.792153], [6.042652, 1.5115, 4.313305], [4.629818, 1.5115, 9.79199], [9.664172, 0.0, 17.073255], [8.42534, 0.0, 22.783196], [3.99477, 1.5115, 17.10179], [14.86739, 1.5115, 22.819327], [13.545205, 0.0, 17.940019], [12.284268, -0.0, 23.64615], [7.582171, 1.5115, 17.940752], [6.324626, 1.5115, 23.665289], [5.552283, 0.0, 19.11754], [16.484286, -0.0, 24.82477], [11.286085, 1.5115, 18.768864], [10.032537, 1.5115, 24.492379], [10.514053, 0.0, 14.005878], [9.207214, 0.0, 19.62357], [7.960573, -0.0, 25.337752], [4.774293, 1.5115, 14.053419], [15.700911, 1.5115, 19.950641], [14.433062, 1.5115, 25.678815], [14.666168, 0.0, 15.14194], [13.339159, 0.0, 20.743118], [12.108794, -0.0, 26.441929], [8.403002, 1.5115, 15.051124], [7.182688, 1.5115, 20.794456], [5.916186, 1.5115, 26.504101], [6.302236, -0.0, 15.913462], [5.078519, 0.0, 21.665465], [15.993097, -0.0, 27.345925], [12.12128, 1.5115, 16.030637], [10.888634, 1.5115, 21.70474], [9.63473, 1.5115, 27.434309], [15.665683, 0.0, 18.433114], [14.385695, 0.0, 24.15409], [9.405363, 1.5115, 18.193315], [8.155327, 1.5115, 23.911281], [12.596316, 0.0, 14.706601], [11.24294, 0.0, 20.330743], [10.005563, 0.0, 26.062075], [6.571086, 1.5115, 14.768749], [5.366684, 1.5115, 20.530257], [16.29941, 1.5115, 26.208111], [6.680848, -0.0, 17.690955], [5.439368, 0.0, 23.420886], [12.660422, 1.5115, 17.660644], [11.392437, 1.5115, 23.356219], [9.288968, 0.0, 15.340585], [8.05291, 0.0, 21.03261], [6.798197, -0.0, 26.725806], [3.474673, 1.5115, 15.368619], [14.292775, 1.5115, 21.127524], [13.040105, 1.5115, 26.894357]]}}, "run_times": ["r²SCAN relaxation of a strained layer in the DFT code, 2 runs (20 atoms): 25 to 33 s each on 16 vCPUs (AMD EPYC).", "r²SCAN bands and permittivity of a strained layer in the DFT code, 2 runs (20 atoms): 58 to 61 s each on 16 vCPUs (AMD EPYC).", "r²SCAN, HSE06, dielectric-dependent hybrid and spin–orbit levels of a strained layer in the DFT code, 2 runs (20 atoms): 54 to 90 s each on 16 vCPUs (AMD EPYC).", "r²SCAN relaxation of the superlattice (100 atoms): 58 s on 16 vCPUs (AMD EPYC)."]}